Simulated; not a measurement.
{"formula": "Mg8Au6Al", "space_group": "R-3", "property": "optical response and colour of a metal", "method": {"name": "r²SCAN", "program": "dft", "known_error": "In our tests on 21 metals, its reflectance near 633 nm missed the measured one by 4 percentage points in the median, but by 19 to 28 in copper, TiN and AuAl₂, and in an earlier test by 38 in VN."}, "notes": ["The spectrum is that of independent particles, without local fields or spin–orbit coupling. The free electrons' damping isn't calculated, but taken as 0.1 eV. The transitions between bands are smeared by 0.1 eV, and their lifetimes, which would smooth peaks and dips, are left out.", "A reflectance is a flat surface's at normal incidence, and the colour is that of its mirror reflection in daylight. They and ε are means over polarisations. The film is free-standing and has that mean ε, and the sunlight is AM1.5G. The sphere is far smaller than the wavelength, and a value for a range is a mean over photon energy.", "r²SCAN puts the filled d bands of Au too high, so any transitions from them begin too low, in a true metal by some tenths of an eV.", "The lowest plasmon is taken as the first energy at which ε₁ rises through zero with an ε₂ under 2, or under 5 if that zero is sharp. The strongest peak of energy loss can lie far higher. Over 8 eV ε₁ often grazes zero, so the plasmon can be many eV wide, and another zero could have counted. Its energy hasn't been tested against measurement."], "structure": {"cell": {"a": 7.751, "c": 16.929}, "sites": [["Mg", "6c", 0, 0, 0.334], ["Mg", "18f", 0.0018, 0.3409, 0.8838], ["Au", "18f", 0.0004, 0.3241, 0.0541], ["Al", "3a", 0, 0, 0]], "relaxed_in": "r²SCAN", "starting_structure": "a calculated one from the Alexandria database"}, "values": {"unscreened_plasma_energy_of_free_electrons_eV": 4.84, "least_unscreened_plasma_energy_over_polarisations_eV": 4.14, "polarisation_of_plasmon_and_onset": "across c", "lowest_plasmon_eV": 8.82, "interband_onset_eV": null, "reflectance_percent": {"450 nm": 64, "550 nm": 66, "633 nm": 64, "650 nm": 64}, "permittivity_at_633_nm": {"ε1": -7.2, "ε2": 22}, "interband_ε2": {"0.5 eV": 61, "0.75 eV": 29, "1 eV": 28, "1.25 eV": 20, "1.5 eV": 18, "2 eV": 21, "3 eV": 11, "5 eV": 4.0}, "plasmonic_quality_−ε1/ε2_at_633_nm": 0.32, "colour_CIELAB": {"L*": 85, "a*": -2, "b*": 2, "C*": 2}, "sunlight_absorbed_by_an_opaque_piece_percent": 33, "daylight_through_a_10_nm_film_percent": 22, "width_of_hyperbolic_range_eV": 0.0, "absorption_of_a_small_sphere_in_water_um2_per_um3": {"400 to 700 nm": 16, "700 to 1350 nm": 5.4}, "mean_interband_ε2_from_800_to_2500_nm": 27}, "ground_state": {"method": "r²SCAN", "program": "dft", "energy_above_hull_meV_per_atom": 13, "magnetic_order": "none"}, "notes_on_the_results": {"notes": ["The free electrons' plasma energy is 4.84 eV (5.1 across c and 4.1 along c). The plasmon is given for light polarised across c, where the crystal conducts best. With the transitions between bands, the lowest plasmon lies at 8.82 eV, where that polarisation's ε₁ rises through zero and ε₂, with the free electrons' part, is 1.5.", "Up to 8 eV, the mean ε₂ of the transitions between bands has a local peak of 23 at 1.8 eV. For light polarised across c, the ε₂ of the transitions between bands is already over 1 at 0.3 eV, the lowest energy that is looked at, so no onset is given. A clear window, in which it stays under 1 just above the plasmon, is looked for only where the plasmon lies under 5 eV.", "At 633 nm, by axis, ε is −13 + 21i across c and 4.5 + 26i along c. Depending on the polarisation, it reflects 68% across c and 56% along c, a contrast of 13 points by the unrounded values.", "The absorption of a small sphere of it in water has no strong, clear peak between 0.5 and 5 eV, but rises to 133 μm² per μm³ by 5 eV. The sphere's plasmon needs ε₁ near −3.5 and a small ε₂.", "From 1.33 eV to 2.15 eV, ε₁ is negative for one polarisation and positive for another. But to count as hyperbolic it has to be larger in size than ε₂ in both, and no such range is 0.05 eV wide. Within that stretch it comes nearest at 1.77 eV, where ε is −11 + 24i across c and 11 + 22i along c."]}, "run_times": {"this_property": ["r²SCAN single point with independent-particle optics (15 atoms, 6×6×6 k-mesh, 185 bands, k·p interpolation between the k-points): 3.5 min on 4 vCPUs (Intel Xeon Platinum 8488C)."]}}